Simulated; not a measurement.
{"formula": "BaCdPF", "space_group": "P4/nmm", "property": "infrared spectrum", "method": {"name": "r²SCAN, from the harmonic vibrations at Γ and the Born charges", "program": "dft", "known_error": "In our tests of r²SCAN on 200 measured infrared and Raman lines of 41 crystals, half of the frequencies were within 1.6% and nine in ten within 7%, soft ones worst, but no intensity was compared with a measurement."}, "notes": ["By symmetry, the optical modes are 2A1g + 2B1g + 4Eg, seen in Raman spectra alone; and 3A2u + 3Eu, seen in infrared spectra alone.", "Only a few kinds of bond are examined in naming a mode's motion, so it may also stretch others.", "The lines are at their harmonic, transverse frequencies. Stability away from Γ wasn't calculated. Intensities are areas, averaged over directions and for a mole of the formula as it's written. A relative one has the largest as 100, and is null where symmetry forbids the line. Brackets give the direction of the field that is absorbed. Only the main shares of the kinetic energy are given.", "The remaining notes are on the crystal's structure and ground state.", "The gap in r²SCAN is typically 20 to 30% too narrow, by our tests."], "values": {"infrared_active_lines": 6, "strongest_line_cm-1": 172, "its_intensity_km_per_mol": 1033, "total_intensity_km_per_mol": 1696, "highest_polar_longitudinal_frequency_cm-1": 338, "lines": [{"frequency_cm-1": 57, "symmetry": "Eu (⊥ c)", "relative_intensity": 0, "raman_active": false, "kinetic_energy": "Cd 50%, Ba 42%"}, {"frequency_cm-1": 81, "symmetry": "Eg", "relative_intensity": null, "raman_active": true, "kinetic_energy": "Ba 94%"}, {"frequency_cm-1": 84, "symmetry": "A2u (∥ c)", "relative_intensity": 4, "raman_active": false, "kinetic_energy": "Ba 48%, Cd 39%"}, {"frequency_cm-1": 87, "symmetry": "B1g", "relative_intensity": null, "raman_active": true, "kinetic_energy": "Cd 100%"}, {"frequency_cm-1": 105, "symmetry": "Eg", "relative_intensity": null, "raman_active": true, "kinetic_energy": "Cd 79%, P 17%"}, {"frequency_cm-1": 131, "symmetry": "A1g", "relative_intensity": null, "raman_active": true, "kinetic_energy": "Ba 99%"}, {"frequency_cm-1": 172, "symmetry": "Eu (⊥ c)", "relative_intensity": 100, "raman_active": false, "kinetic_energy": "P 84%", "motion": "stretches Cd–P"}, {"frequency_cm-1": 202, "symmetry": "Eu (⊥ c)", "relative_intensity": 15, "raman_active": false, "kinetic_energy": "F 87%", "motion": "stretches Ba–F"}, {"frequency_cm-1": 204, "symmetry": "B1g", "relative_intensity": null, "raman_active": true, "kinetic_energy": "F 100%", "motion": "stretches Ba–F"}, {"frequency_cm-1": 206, "symmetry": "A2u (∥ c)", "relative_intensity": 38, "raman_active": false, "kinetic_energy": "F 45%, P 36%, Cd 16%", "motion": "stretches Cd–P and Ba–F"}, {"frequency_cm-1": 208, "symmetry": "Eg", "relative_intensity": null, "raman_active": true, "kinetic_energy": "P 80%, Cd 19%", "motion": "stretches Cd–P"}, {"frequency_cm-1": 248, "symmetry": "Eg", "relative_intensity": null, "raman_active": true, "kinetic_energy": "F 98%", "motion": "stretches Ba–F"}, {"frequency_cm-1": 267, "symmetry": "A1g", "relative_intensity": null, "raman_active": true, "kinetic_energy": "P 99%", "motion": "stretches Cd–P"}, {"frequency_cm-1": 294, "symmetry": "A2u (∥ c)", "relative_intensity": 6, "raman_active": false, "kinetic_energy": "F 47%, P 42%", "motion": "stretches Cd–P and Ba–F"}]}, "structure": {"origin_choice": 2, "cell": {"a": 4.347, "c": 9.529}, "sites": [["Ba", "2c", 0.25, 0.25, 0.3419], ["Cd", "2a", 0.75, 0.25, 0], ["P", "2c", 0.25, 0.25, 0.831], ["F", "2b", 0.75, 0.25, 0.5]], "relaxed_in": "r²SCAN", "starting_structure": "a calculated one from the Materials Project"}, "ground_state": {"method": "r²SCAN", "program": "dft", "energy_above_hull_meV_per_atom": 0, "magnetic_order": "none"}, "notes_on_the_results": {"notes": ["The Born charges, as means over directions and each element's atoms, are 3.04 for Ba, 1.67 for Cd, −2.88 for P and −1.83 for F. A line's dipole needn't follow from the mean Born charges, since their principal values run from 0.59 to 2.21 for Cd, from −3.50 to −1.64 for P and from −2.52 to −1.48 for F."]}, "run_times": {"this_property": ["r²SCAN DFPT Γ-point phonons, permittivity and Born charges with their ground state (8 atoms, 128 k-points, 432-point k-mesh for the density and further k-points of its own for the field's response): 56 s on 16 vCPUs (AMD EPYC)."]}}